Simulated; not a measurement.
{"formula": "C16H12FNO2S", "space_group": "P-1", "property": "effective masses", "method": {"name": "r²SCAN+rVV10 without spin–orbit coupling or phonons, as the bare bands' conductivity masses, averaged over each edge's carriers at 300 K", "program": "The DFT code and BoltzTraP2 26.3.1"}, "notes": ["A carrier's mass is the harmonic mean over directions.", "The distance to the next band is the least at one k-point, among the states within 0.1 eV of the edge.", "A density-of-states mass gives the effective density of states at 300 K, and can lie under the conductivity mass where a band isn't parabolic.", "Values are capped at 50 mₑ. A heavier mass is only rough, and the interpolation's noise can make it far too light.", "Coordinates of k are in the reciprocal axes of the conventional cell.", "The remaining notes are on the crystal's structure and ground state.", "In a crystal of molecules, the gap in r²SCAN+rVV10 was typically 35 to 45% narrower than by G₀W₀ in our tests."], "values": {"electron_mass_mₑ": 6.9, "electron_masses_by_direction_mₑ": {"at 3° from b": 2.7, "at 32° from [101]": 29, "at 17° from [10−1]": 34}, "electron_density_of_states_mass_mₑ": 6.2, "effective_density_of_conduction_states_at_300_K_per_cm3": 3.9e+20, "conduction_bottom_at": "zone-boundary point k = (0, 0.5, −0.5)", "distance_to_the_next_conduction_band_eV": 0.16, "hole_mass_mₑ": 30, "hole_masses_by_direction_mₑ": {"at 18° from the normal to the ac plane": 13, "at 15° from a": "over 50", "normal to the ab plane": "over 50"}, "hole_density_of_states_mass_mₑ": 14, "effective_density_of_valence_states_at_300_K_per_cm3": 1.4e+21, "valence_top_at": "zone-boundary point k = (0.5, −0.5, 0)", "distance_to_the_next_valence_band_eV": 0.18}, "structure": {"cell": {"a": 6.202, "b": 7.443, "c": 14.85, "alpha": 95.99, "beta": 100.02, "gamma": 105.55}, "sites": [["C", "2i", 0.0056, 0.3412, 0.186], ["C", "2i", 0.0188, 0.7701, 0.5724], ["C", "2i", 0.0134, 0.2087, 0.1023], ["C", "2i", 0.0823, 0.0432, 0.1145], ["C", "2i", 0.0736, 0.307, 0.2824], ["C", "2i", 0.0873, 0.7466, 0.6632], ["C", "2i", 0.1605, 0.2737, 0.631], ["C", "2i", 0.2128, 0.7847, 0.8748], ["C", "2i", 0.2119, 0.2583, 0.4672], ["C", "2i", 0.2333, 0.2588, 0.7231], ["C", "2i", 0.2848, 0.2375, 0.5645], ["C", "2i", 0.3042, 0.3356, 0.321], ["C", "2i", 0.372, 0.3111, 0.4117], ["C", "2i", 0.4326, 0.2089, 0.751], ["C", "2i", 0.444, 0.8301, 0.3145], ["C", "2i", 0.4825, 0.184, 0.5934], ["H", "2i", 0.0541, 0.4874, 0.1746], ["H", "2i", 0.0616, 0.2741, 0.044], ["H", "2i", 0.0092, 0.3191, 0.6111], ["H", "2i", 0.1475, 0.8167, 0.5323], ["H", "2i", 0.1355, 0.2872, 0.7739], ["H", "2i", 0.2679, 0.7715, 0.6919], ["H", "2i", 0.3136, 0.9052, 0.8502], ["H", "2i", 0.2912, 0.8729, 0.2936], ["H", "2i", 0.4321, 0.3828, 0.2805], ["H", "2i", 0.4214, 0.8491, 0.4571], ["H", "2i", 0.447, 0.6594, 0.5592], ["H", "2i", 0.4934, 0.2025, 0.8232], ["O", "2i", 0.2394, 0.5269, 0.9786], ["O", "2i", 0.4366, 0.1777, 0.9878], ["N", "2i", 0.1443, 0.9118, 0.1239], ["S", "2i", 0.3804, 0.6846, 0.9491], ["F", "2i", 0.4948, 0.6004, 0.8739]], "relaxed_in": "r²SCAN+rVV10", "starting_structure": "a measured one from the Crystallography Open Database"}, "ground_state": {"method": "r²SCAN+rVV10", "program": "dft", "energy_above_hull_meV_per_atom": 281, "magnetic_order": "none"}, "notes_on_the_results": {"notes": ["Holes, whose edge lies at the zone-boundary point k = (0.5, −0.5, 0): 12.6 mₑ at 18° from the normal to the ac plane, 51 at 15° from a and 1200 normal to the ab plane, with a harmonic mean of 30.0. Their density-of-states mass, with all bands and valleys, is 14.4 mₑ. At the edge's own wavevector, the next band lies 0.38 eV lower. Among the states within 0.1 eV of the edge, that vertical distance falls to about 0.18 eV.", "The remaining notes are on the crystal's structure and ground state.", "Its volume ends 8% smaller than in the measured structure from which it began. The calculation leaves out thermal and zero-point expansion."], "on_the_method": {"known_error": "We have no test on crystals of molecules or on bands as narrow as its electrons' and holes', whose masses depend strongly on the functional, and whose real carriers often hop as small polarons."}}, "run_times": {"this_property": ["r²SCAN+rVV10 single point with band energies, 4 runs (66 atoms, 16 k-points): from 35 s (bands at 50 k-points) to 98 s (bands at 320 k-points) on 16 vCPUs (Intel Xeon), summing to 4.5 min.", "BoltzTraP2, band interpolation and Boltzmann transport (66 atoms, 4 bands, 281 irreducible k-points): 3 s on 4 vCPUs (AMD EPYC).", "Together these used 73 vCPU-minutes."]}}